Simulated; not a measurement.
{"formula": "CeNiB4", "space_group": "I4/mmm", "property": "electric field gradients and quadrupole couplings", "method": {"name": "r²SCAN", "program": "our DFT code", "known_error": "In our tests on 74 crystals, 83 quadrupole couplings of various elements lay typically 10% from the measured ones, and within 25% four times in five, though small ones can be far off."}, "notes": ["The gradients are for atoms at rest. Vzz is the tensor's principal value of largest size. A coupling is the size of eQVzz/h, for the isotope's tabulated quadrupole moment Q (Stone, IAEA, INDC(NDS)-0833, 2021). A site's number counts its element's sites in the structure's order.", "Spin–orbit coupling is left out, which can move the gradients at and beside Ce. In our tests it moved some heavy elements' by next to nothing, and Bi's in Bi₂Se₃ by over half.", "The gradient at Ni is less sure than the known error says. In our repeats of gradients over 0.3 × 10²¹ V/m² that passed our other checks, our DFT code's and VASP's sizes differed by over a quarter at 17 of 48 sites of Ni and 12 of 44 of Ir, against 4% of all others.", "The remaining notes are on the crystal's structure and ground state.", "r²SCAN leaves the 4f electron of trivalent Ce at the Fermi level, which can make an insulator a metal. A partly filled 4f shell has several states in r²SCAN, and a calculation can end in one that is up to 0.1 eV per atom above the lowest."], "caution": "Some of these results are doubtful; see the notes after them.", "structure": {"cell": {"a": 7.599, "c": 8.573}, "sites": [["Ce", "4d", 0, 0.5, 0.25], ["Ce", "4e", 0, 0, 0.2984], ["Ni", "8i", 0.2268, 0, 0], ["B", "16l", 0.2248, 0.3884, 0], ["B", "16m", 0.2338, 0.2338, 0.1525]], "relaxed_in": "r²SCAN", "starting_structure": "a calculated one from the Materials Project"}, "values": {"sites": {"Ce1": {"Vzz_1e21_V_per_m2": null}, "Ce2": {"Vzz_1e21_V_per_m2": null}, "Ni": {"Vzz_1e21_V_per_m2": -1.69, "asymmetry": 0.27, "isotope": "61Ni", "quadrupole_coupling_size_MHz": 6.63, "highest_NQR_line_MHz": 3.35}, "B1": {"Vzz_1e21_V_per_m2": -0.58, "asymmetry": 0.82, "Vzz_axis": "at right angles to c (towards a neighbouring B)", "isotope": "11B", "quadrupole_coupling_size_MHz": 0.573, "highest_NQR_line_MHz": 0.317}, "B2": {"Vzz_1e21_V_per_m2": -0.76, "asymmetry": 0.53, "Vzz_axis": "at 24° to its shortest bond (to B)", "isotope": "11B", "quadrupole_coupling_size_MHz": 0.747, "highest_NQR_line_MHz": 0.391}}}, "ground_state": {"method": "r²SCAN", "program": "our DFT code", "energy_above_hull_meV_per_atom": 0, "magnetic_order": "none"}, "notes_on_the_results": {"notes": ["In 10²¹ V/m², Vzz comes out as +2.7 (asymmetry 0.00) at Ce1 and −4.86 (asymmetry 0.00) at Ce2. That isn't given as a value, since the f shell may be partly filled, and this calculation can't be relied on for which of its orbitals are filled.", "By Löwdin's projections, B1's p orbital along the axis of Vzz holds 0.88 electrons, and the two across it 0.83 each on average; B2's p orbital along the axis of Vzz holds 0.86 electrons, and the two across it 0.86 each on average. These counts move charge from anions to cations, so they compare only between sites with like neighbours, and to about 0.03 electron. In our tests an imbalance of under 0.2 electron followed the gradient poorly.", "At Ni, a coarser mesh of k-points may change the gradient by up to a quarter, or by 0.04 × 10²¹ V/m² where it is small.", "Where the asymmetry is near 1, Vzz's sign and axis say little."]}, "run_times": {"this_property": ["Our DFT code, r²SCAN single point with electric field gradients, 2 runs (24 atoms): 21 s (7×7×7 k-mesh) and 32 s (720 k-points) on 16 vCPUs (AMD EPYC).", "Our DFT code, r²SCAN single point (24 atoms, 7×7×7 k-mesh): 20 s on 16 vCPUs (AMD EPYC).", "Together these used 19 vCPU-minutes."]}}